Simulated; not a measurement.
{"formula": "Na2Ga2TeSe3", "space_group": "C2", "property": "effective masses", "method": {"name": "r²SCAN+rVV10 without spin–orbit coupling or phonons, as the bare bands' conductivity masses, averaged over each edge's carriers at 300 K", "program": "The DFT code and BoltzTraP2 26.3.1", "known_error": "In our tests against HSE06 with spin–orbit coupling, r²SCAN's mean masses were 8% off for the electrons of 12 semiconductors and 13% off for the holes of nine, which were mostly too light."}, "notes": ["A carrier's mass is the harmonic mean over directions.", "The distance to the next band is the least at one k-point, among the states within 0.1 eV of the edge.", "Spin–orbit coupling on its heavy atoms can change the masses markedly.", "The remaining notes are on the crystal's structure and ground state.", "The gap in r²SCAN+rVV10 is typically 20 to 30% too narrow, by our tests."], "structure": {"cell": {"a": 11.492, "b": 6.699, "c": 6.849, "beta": 123.91}, "sites": [["Na", "4c", 0.1492, 0, 0.8829], ["Ga", "4c", 0.1287, 0.4694, 0.3864], ["Te", "2a", 0, 0.6793, 0], ["Se", "2b", 0, 0.2759, 0.5], ["Se", "4c", 0.2497, 0.7195, 0.6875]], "relaxed_in": "r²SCAN+rVV10", "starting_structure": "a calculated one, made by putting other elements into a structure from the Materials Project or the Crystallography Open Database and relaxing it with the learned potential PET-OMat"}, "values": {"electron_mass_mₑ": 0.24, "electron_masses_by_direction_mₑ": {"along b": 0.23, "at 2° from [10−1]": 0.24, "at 22° from the normal to the ab plane": 0.26}, "electron_density_of_states_mass_mₑ": 0.24, "effective_density_of_conduction_states_at_300_K_per_cm3": 2.9e+18, "conduction_bottom_at": "Γ", "distance_to_the_next_conduction_band_eV": 1.08, "hole_mass_mₑ": 0.62, "hole_masses_by_direction_mₑ": {"normal to the bc plane": 0.35, "along b": 0.94, "along c": 1.0}, "hole_density_of_states_mass_mₑ": 0.64, "effective_density_of_valence_states_at_300_K_per_cm3": 1.3e+19, "valence_top_at": "Γ", "distance_to_the_next_valence_band_eV": 0.46}, "ground_state": {"method": "r²SCAN+rVV10", "program": "dft", "energy_above_hull_meV_per_atom": 16, "magnetic_order": "none"}, "run_times": {"this_property": ["r²SCAN+rVV10 single point with band energies, 5 runs (8 atoms, 48 k-points): from 12 s (bands at 76 k-points) to 33 s (bands at 256 k-points) on 16 vCPUs (Intel Xeon), summing to 95 s.", "BoltzTraP2, band interpolation and Boltzmann transport (8 atoms, 2 bands, 461 irreducible k-points): 4 s on 4 vCPUs (AMD EPYC).", "Together these used 26 vCPU-minutes."]}}